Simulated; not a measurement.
{"formula": "Fe2PdPt9", "space_group": "P4/mmm", "property": "magnetocrystalline anisotropy and orbital moments", "method": {"name": "r²SCAN with spin–orbit coupling, in the projected form, by second variation, summed by tetrahedra", "program": "dft", "known_error": "On 20 ferromagnetic metals in our tests, given their measured structures and orders, it had the measured easy direction for 16 and the anisotropy constant within a factor of two for 10, but another order can reverse its sign. r²SCAN has no unique form for spins that can tilt. On 60 random magnets with small cells, in the DFT code but with smearing, older PAW data and coarser k-meshes, the spin–orbit part in its multicollinear form, which we trust less, differed from the projected form's by a median of 21%, and had the other sign for 6. In the projected form, second variation came within 10% of self-consistent runs for 56 of the 58 of those that had both."}, "notes": ["With so heavy an element, second variation can be a third off a self-consistent result.", "The anisotropy is for 0 K, and includes the dipolar energy. We haven't tested the orbital moments against measurements.", "An element's sites are numbered as they come in the structure.", "The remaining notes are on the crystal's structure and ground state.", "r²SCAN can give a metal moments that are too large, or that the real one lacks, and can choose the wrong order."], "structure": {"cell": {"a": 3.908, "c": 11.651}, "sites": [["Fe", "2g", 0, 0, 0.3304], ["Pd", "1a", 0, 0, 0], ["Pt", "1c", 0.5, 0.5, 0], ["Pt", "2e", 0, 0.5, 0.5], ["Pt", "2h", 0.5, 0.5, 0.3364], ["Pt", "4i", 0, 0.5, 0.1731]], "relaxed_in": "r²SCAN", "starting_structure": "a calculated one from the Alexandria database"}, "values": {"anisotropy_constant_MJ_per_m3": -1.04, "anisotropy_energy_meV_per_magnetic_atom": -0.58, "easy_plane_at_right_angles_to": "c", "direction_is_clear_of_the_k_point_error": true, "field_that_turns_it_out_of_the_plane_T": 4.0, "spin_magnetisation_T": 0.66, "orbital_moments_μB": {"spins along c": {"Fe": 0.086, "Pd": -0.011, "Pt1": 0.087, "Pt2": 0.075, "Pt3": 0.065, "Pt4": 0.062}, "spins along a": {"Fe": 0.074, "Pd": -0.028, "Pt1": 0.076, "Pt2": 0.078, "Pt3": 0.059, "Pt4": 0.074}}}, "ground_state": {"method": "r²SCAN", "program": "dft", "energy_above_hull_meV_per_atom": 0, "magnetic_order": "ferromagnetic"}, "notes_on_the_results": {"notes": ["Spin–orbit coupling is added to the collinear state by second variation. In r²SCAN the spin moments within atomic spheres are Fe 3.55, Pd 0.12, Pt1 0.32, Pt2 0.40, Pt3 0.36, Pt4 0.35 μB. The magnetic atoms are taken to be those of Fe.", "The spins lie in the plane at right angles to c. Along c they cost 0.58 meV per magnetic atom more, so K = −1.04 MJ/m³, to within about 0.15 from the k-points and how they are summed.", "In meV per magnetic atom, the energy along a less that along c is made of −0.62 from spin–orbit coupling in second variation with smearing, +0.07 from removing the smearing and −0.03 from the dipolar fields between the atoms (without a sample's shape). Half the change in each element's spin–orbit energy is Fe +0.13, Pd +0.04, Pt −0.76. That splits what two elements cause together equally between them, and would add up to the first part if second order were exact.", "Orbital moments are means over a site's atoms, projected on orthogonalised (Löwdin) atomic orbitals, in second variation, and positive where parallel to the atom's spin.", "As a magnet it has no easy axis, and so no magnetic hardness.", "The dipolar part is summed over the spin density of the run without spin–orbit coupling. It leaves out each atom's field on itself, taking an atom to be all the points that lie nearest to it.", "In its projected form, r²SCAN sees the spin density only along the direction that is being tested, so a tilt of the spins away from that direction has no exchange field.", "The finest k-mesh has 5,400 points. The directions' energies are summed on it by tetrahedra, which have no smearing but converge more slowly with the k-mesh. The density, the spin and orbital moments and the elements' shares have a Gaussian smearing of 0.1 eV. The PAW data and the cutoff, of 627 eV, are the defaults of the DFT code."]}, "run_times": {"this_property": ["r²SCAN single point (12 atoms, 200 k-points, spin-polarised): 78 s on 4 vCPUs (Intel Xeon).", "NumPy and SciPy, dipolar sum over the spin density: 15 s on 4 vCPUs (Intel Xeon).", "r²SCAN single point with force-theorem magnetic anisotropy, continued from the converged state, 2 runs (12 atoms, 200 k-points, spin-polarised): 11 min (1,600-point k-mesh for the non-self-consistent bands) and 26 min (5,400-point k-mesh for the non-self-consistent bands) on 4 vCPUs (Intel Xeon).", "Together these used 2.6 vCPU-hours."]}}